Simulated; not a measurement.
{"formula": "Sr3MgNb2O9", "space_group": "P-3m1", "property": "quasiparticle band gap", "method": {"name": "G₀W₀ from r²SCAN, without phonons or spin–orbit coupling, but for the values that name the coupling", "program": "dft", "known_error": "In our tests on 47 oxides of early transition metals, G₀W₀ from r²SCAN was nearly always too wide: by 0.3 eV on average against ten band gaps, and by 1.2 against 37 edges of absorption. With Ti, V or Cr that is probably partly because our basis is incomplete."}, "notes": ["For the gap with spin–orbit coupling, each band edge is moved as the coupling moves it in r²SCAN.", "Excitons absorb light below this gap: by some tens of meV in a covalent semiconductor, by up to several tenths of an eV in an oxide, and by 1 to 4 eV where molecular ions or separate groups, such as NO₂⁻ or VO₄³⁻, hold them.", "The DFT code gives the quasiparticle levels, and our own scripts extrapolate them in plane waves and k-points and interpolate them onto a denser mesh of k-points.", "Coordinates of k are in the reciprocal axes of the conventional cell."], "values": {"band_gap_eV": 4.84, "gap_type": "indirect", "valence_top_at": "A", "conduction_bottom_at": "Γ", "least_direct_gap_eV": 5.06, "least_direct_gap_at": "near k = (0, 0, 0.1)", "numerical_error_eV": 0.08, "quasiparticle_weight_at_valence_top": 0.76, "quasiparticle_weight_at_conduction_bottom": 0.8, "gap_between_the_same_states_in_r²SCAN_eV": 3.28, "gap_between_the_same_states_with_bare_exchange_eV": 13.4, "band_gap_with_spin_orbit_eV": 4.82, "least_direct_gap_with_spin_orbit_eV": 5.04}, "structure": {"cell": {"a": 5.66, "c": 6.948}, "sites": [["Sr", "1a", 0, 0, 0], ["Sr", "2d", "1/3", "2/3", 0.3323], ["Mg", "1b", 0, 0, 0.5], ["Nb", "2d", "1/3", "2/3", 0.8189], ["O", "3e", 0.5, 0, 0], ["O", "6i", 0.169, 0.831, 0.6717]], "relaxed_in": "r²SCAN", "starting_structure": "a calculated one, made by putting other elements into a structure from the Materials Project or the Crystallography Open Database and relaxing it with the learned potential PET-OMat"}, "ground_state": {"method": "r²SCAN", "program": "dft", "energy_above_hull_meV_per_atom": 11, "band_gap_eV": 3.28, "magnetic_order": "none"}, "notes_on_the_results": {"notes": ["On 36 k-points, with the screening and the empty bands cut off at 100 eV, G₀W₀'s gap is an unconverged 4.54 eV. Extrapolating the mesh, from 18 and 36 points, changes that by 0.00 eV. Extrapolating the basis, by runs with harder PAW files and cutoffs of up to 260 eV on a coarser mesh, and by a remainder that is fitted to higher cutoffs in small cells, changes it by +0.30 eV. The numerical error is about ±0.08 eV, mostly from the basis.", "Spin–orbit coupling changes r²SCAN's gap by under 0.02 eV.", "The remaining notes are on the crystal's structure and ground state.", "The crystal lies 11 meV per atom above another structure of this formula, one from our own calculations in space group P-3c1."]}, "run_times": {"this_property": ["G₀W₀@r²SCAN quasiparticle energies with their ground state, 5 runs (15 atoms): from 13 s (2×2×2 k-mesh, 498 bands, 100 eV screening cutoff) to 46 s (2×2×2 k-mesh, 988 bands, 165 eV screening cutoff) on 4 vCPUs (AMD EPYC), summing to 2.2 min.", "G₀W₀@r²SCAN quasiparticle energies with their ground state (15 atoms, 2×2×2 k-mesh, 1,895 bands, 260 eV screening cutoff): 53 s on 16 vCPUs (AMD EPYC).", "r²SCAN single point with band energies (15 atoms, 4×4×4 k-mesh, bands at 8 k-points): 7 s on 4 vCPUs (AMD EPYC).", "r²SCAN+SOC single point with band energies (15 atoms, 4×4×4 k-mesh, with a search for the band edges over many further k-points): 8 s on 16 vCPUs (AMD EPYC).", "Together these used 26 vCPU-minutes."]}}